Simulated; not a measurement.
{"formula": "Ga7AlAs8", "space_group": "F-43m", "property": "pair of antisites", "of": {"defect": "Al and Ga on each other's sites", "charge": 0}, "method": {"name": "r²SCAN supercell, relaxed in a fixed cell", "program": "dft", "known_error": "It wasn't checked against measurement; in seven tests a larger cell changed it by up to 0.34 eV, and may change it by more where the two atoms aren't neighbours or leave their sites."}, "notes": ["Two nearby atoms of unlike elements, from among Al, As and Ga, were exchanged in a supercell of 64 atoms that repeats every 11.3 Å, and all atoms were relaxed in the fixed cell.", "Only the neutral defect was calculated, though in a crystal with a gap a charged one may cost less.", "An element's sites are numbered in the order in which the structure lists them."], "values": {"energy_to_exchange_two_nearby_atoms_eV": 0.0}, "structure": {"cell": {"a": 11.337}, "sites": [["Ga", "4a", 0, 0, 0], ["Ga", "24g", 0.0002, 0.25, 0.25], ["Al", "4b", 0.5, 0.5, 0.5], ["As", "16e", 0.3751, 0.3751, 0.3751], ["As", "16e", 0.875, 0.875, 0.875]], "relaxed_in": "r²SCAN", "starting_structure": "an ordered model of a disordered alloy, made by putting other elements into a structure from the Materials Project or the Crystallography Open Database and relaxing it with the learned potential PET-OMat"}, "ground_state": {"method": "r²SCAN", "program": "dft", "energy_above_hull_meV_per_atom": 1, "magnetic_order": "none"}, "notes_on_the_results": {"notes": ["The cheapest pair is Al–Ga2 (4.01 Å), whose exchange takes 0.00 eV.", "The mean distance to the atoms that were nearest to each site goes from 2.45 to 2.45 Å with Ga on Al's site (4 As) and from 2.46 to 2.46 Å with Al on Ga2's site (4 As).", "The crystal's gap in r²SCAN is 1.08 eV, and the swap leaves no level deep in it, and no free electrons or holes.", "A learned potential (PET-OMat) gave DFT its first guesses, and found no other low minimum by pushing the atoms around this pair, leaving aside any in which it goes back. Also relaxed: Al–Ga1 (5.67 Å), at the same energy. Further pairs were relaxed only with that potential, which puts As2–Ga1 (2.45 Å), As2–Ga2 (2.46 Å), As1–Ga2 (2.45 Å) and 3 more higher, though it can misrank them.", "The remaining notes are on the crystal's structure and ground state.", "At its size, the gap in r²SCAN is typically 20 to 40% too narrow, by our tests, and can be under half the real one."]}, "run_times": {"this_property": ["The learned potential PET-OMat, relaxations of a supercell with an antisite pair (64 atoms, 8 defect positions): 25 s on 16 vCPUs (AMD EPYC).", "r²SCAN relaxation in a fixed cell, 3 runs (64 atoms, 4 k-points): from 19 s (2 steps) to 25 s (3 steps) on 16 vCPUs (AMD EPYC), summing to 68 s.", "r²SCAN single point, 6 runs (64 atoms): from 25 s (4 k-points, spin-polarised) to 81 s (3×3×3 k-mesh) on 16 vCPUs (AMD EPYC), summing to 4.1 min.", "r²SCAN single point, 2 runs (16 atoms): 7 s (16 k-points) and 23 s (108 k-points) on 4 vCPUs (AMD EPYC).", "Together these used 92 vCPU-minutes.", "Its runs, timed or not, include those on the perfect crystal."]}}